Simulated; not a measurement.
{"material": "Pnma Co₂Si(001) on Pnma MoO₃(100)", "family": "metals on semiconductors and insulators", "design": {"substrate": "MoO3", "film": "Co2Si", "fit": 1}, "method": "One abrupt interface between two stoichiometric slabs in vacuum, at 0 K, with the film strained to the substrate. Indices are on the axes of each space group's standard setting. Each crystal was relaxed beforehand in r²SCAN+rVV10 in VASP. The learned potential PET-MAD ranked its faces and endings, and with D3 chose the arrangement, and but for magnetic metals and some other magnets set the film's thinning and inner displacements and each slab's far face, which DFT holds as they are. r²SCAN+rVV10 in our DFT code (PAW, 480 eV, dipole correction) relaxed up to 6 Å on each side of the interface, and the same atoms of each slab alone, for up to three pairs of endings. The values are those of the pair with the highest work of separation less the cost of its two cuts, which is the potential's less what the bare slabs gain in DFT. Band edges are those of the unstrained bulk crystals in HSE06, plus any spin–orbit shift from r²SCAN in VASP, lined up by the atoms' potentials in each slab's middle, and followed to the interface along any field there.", "check_against_measurements": {"summary": "The barriers were compared with published measurements on 249 pairs, whatever face was measured and with a pair's two barriers related by its measured gap, and were 0.45 eV off for electrons and 0.53 for holes (root mean square), with the largest misses on wide gaps. Their differences between two substrates under one metal beat predicting none, though for electrons only narrowly without the gaps of over 5 eV, but those between two metals on one substrate didn't: they were 0.44 eV off against 0.38, though 70% of those measured at 0.2 eV or more had the right sign. The works were compared with those of 62 pairs, mostly from liquid drops on ceramics or glass and then raised by 28% (the median by which the solid metals' calculated surface energies exceed their liquids' measured surface tensions), and were 0.76 J/m² too high on average, most of all on nitrides, SiC and diamond, and their differences were worse than predicting none (1.04 against 0.54 J/m²). The dipole is unchecked. Where two metals' barriers were calculated to differ by 0.65 eV or more, the measured difference was typically a third of that, so a ranking of metals is the calculation's, and may not hold in real contacts. The 25 electron barriers that were calculated at 0.6 eV or less, with 1.5 eV or more for holes, were 0.5 eV too low on average. About a fifth of the library was added after this comparison: most of its magnets, ordered alloys and semimetals, every crystal of over 24 atoms, and those with Pr, Nd or a noble gas. Eleven electron barriers with those metals, seven of them Cr's, were then 0.77 eV off, or 0.43 without Cr on BN, which was 2.2 eV too low. Three more were stopped unfinished.", "properties": {"electron barrier": {"bar": "missed, with an error in a change of substrate of 0.63 eV, against a bar of 0.40 and 1.31 for predicting no change", "least_change_taken_as_resolved": "0.65 eV"}, "hole barrier": {"bar": "missed, with an error in a change of substrate of 0.80 eV, against a bar of 0.40 and 1.71 for predicting no change", "least_change_taken_as_resolved": "0.8 eV"}}, "failed": {"a barrier's change between two metals on one substrate": "an error of 0.44 eV, against a bar of 0.40 and 0.38 for predicting no change", "work of separation": "an error in a change of 1.04 J/m², against a bar of 0.45 and 0.54 for predicting no change"}}, "known_limit": "Against measurements of liquid metals on crystals with a gap, this method's works of separation did worse than predicting no change. They are those of ideal, clean faces, and can be many times the measured ones, above all on diamond, SiC and nitrides.", "warnings": ["Co₂Si is taken to have no magnetic order, and so has no spin here, whether or not r²SCAN would give it a moment.", "Nothing tests how far the two crystals would react in time, or whether this interface could be grown. Other faces, endings or oxygen contents can give very different values."], "caution": "Some of these results are doubtful; see the notes after them.", "substrate": {"formula": "MoO3", "space_group": "Pnma", "lattice_lengths_A": [13.616, 3.687, 3.901], "face": "(100)", "cells_in_the_ending": 1, "outer_planes_before_relaxing": "O, MoO at 1.8 Å, O at 2.2 Å", "on_the_relaxed_bare_face": "each element's outermost atom lies at a depth of 0.0 Å for O and 1.7 Å for Mo", "hse06_gap_eV": 3.2, "r2scan_rvv10_gap_without_spin_orbit_coupling_eV": 2.25, "spin_orbit_coupling_included": true, "bare_ionisation_energy_eV": 9.57, "bare_electron_affinity_eV": 6.37}, "film": {"formula": "Co2Si", "space_group": "Pnma", "lattice_lengths_A": [4.798, 3.659, 6.982], "face": "(001)", "cells_in_the_ending": 1, "outer_planes_before_relaxing": "CoSi, Co at 1.1 Å, Co at 1.5 Å, CoSi at 2.4 Å", "on_the_relaxed_bare_face": "each element's outermost atom lies at a depth of 0.0 Å for Co and 0.2 Å for Si", "note": "The lattice lengths are the unstrained crystal's, and the bare levels the strained film's.", "bare_work_function_eV": 4.81}, "fit": "4 cells of Co₂Si(001) on 5 of MoO₃(100), with [010] along [010], in 71.9 Å² and 216 atoms; the film is strained by +1.7% and +0.8% in the plane and −0.7% along its normal", "values": {"electron_barrier_eV": 0.23, "hole_barrier_eV": 2.97, "work_of_separation_J_per_m2": 1.31, "shortest_distance_across_A": 1.69, "interface_dipole_eV": -1.79}, "standard_errors": {"electron_barrier_eV": 0.2, "hole_barrier_eV": 0.2, "interface_dipole_eV": 0.2}, "definitions": {"electron_barrier_eV": "The substrate's conduction edge less the Fermi level.", "hole_barrier_eV": "The Fermi level less the substrate's valence edge.", "work_of_separation_J_per_m2": "The energy to part the interface into two relaxed slabs, with the film still strained.", "shortest_distance_across_A": "The shortest distance between an atom of the substrate and one of the film.", "interface_dipole_eV": "How far joining raises the film's levels against the substrate's, from where a common vacuum level puts them.", "standard_errors": "Rough allowances for tied endings, a field in a slab, charge in r²SCAN's bands or a semimetal's gap on the k-mesh. They aren't statistical, and leave out the method's own error."}, "search": ["the learned potential PET-MAD, with D3's dispersion, relaxed 32 placings, and has a work of separation of 1.46 J/m² for this one", "MoO₃ ends, before relaxing and in one cell of its face, in O, MoO at 1.8 Å, O at 2.2 Å", "Co₂Si ends, before relaxing and in one cell of its face, in CoSi, Co at 1.1 Å, Co at 1.5 Å, CoSi at 2.4 Å"], "other_endings": [], "bonding": "shortest distance across 1.69 Å (Si–O, the film's atom first); contacts within 1.17 times their covalent radii and 0.7 Å of both atoms' shortest: Si–O 4.2 per nm² at 1.69–1.77 Å, Co–O 7.0 per nm² at 1.77–2.05 Å", "structure": {"cell_A": [[3.687, 0.0, 0.0], [0.0, 19.507, 0.0], [0.0, 0.0, 48.0]], "symbols": "O Mo O O O O Mo O O Mo O O O O Mo O O Mo O O O O Mo O O Mo O O O O Mo O O Mo O O O O Mo O O Mo O O O O Mo O O Mo O O O O Mo O O Mo O O O O Mo O O Mo O O O O Mo O O Mo O O O O Mo O O Mo O O O O Mo O O Mo O O O O Mo O O Mo O O O O Mo O O Mo O O O O Mo O O Mo O O O O Mo O Co Si Co Co Si Co Co Si Co Co Si Co Co Si Co Co Si Co Co Si Co Co Si Co Co Si Co Co Si Co Co Si Co Co Si Co Co Si Co Co Si Co Co Si Co Co Si Co Co Si Co Co Si Co Co Si Co Co Si Co Co Si Co Co Si Co Co Si Co Co Si Co Co Si Co Co Si Co Co Si Co Co Si Co Co Si Co Co Si Co Co Si Co Co Si Co", "substrate_atoms": 120, "positions_from_the_learned_potential_A": [[0.92, 0.11, 7.0], [0.92, 0.28, 8.66], [0.92, 2.02, 8.88], [2.76, 19.49, 9.2], [0.92, 3.9, 11.04], [2.76, 1.88, 11.34], [2.76, 3.61, 11.57], [2.77, 3.77, 13.23], [0.92, 1.82, 13.83], [0.92, 1.65, 15.49], [0.92, 3.82, 15.71], [2.77, 1.95, 16.02], [0.92, 1.95, 17.84], [2.77, 0.08, 18.15], [2.77, 2.25, 18.37], [2.77, 2.08, 20.04], [0.92, 0.13, 20.63], [0.93, 0.26, 22.3], [0.93, 2.01, 22.55], [2.77, 19.49, 22.98], [0.93, 3.89, 24.8], [2.77, 1.93, 25.03], [2.77, 3.7, 25.07], [2.78, 3.76, 27.04], [0.92, 4.01, 7.0], [0.92, 4.18, 8.66], [0.92, 5.92, 8.88], [2.76, 3.89, 9.2], [0.92, 7.8, 11.04], [2.76, 5.78, 11.34], [2.76, 7.51, 11.57], [2.77, 7.67, 13.23], [0.92, 5.72, 13.83], [0.92, 5.55, 15.49], [0.92, 7.72, 15.71], [2.77, 5.85, 16.02], [0.92, 5.85, 17.84], [2.77, 3.98, 18.15], [2.77, 6.15, 18.37], [2.77, 5.99, 20.04], [0.92, 4.04, 20.63], [0.92, 4.16, 22.29], [0.92, 5.89, 22.53], [2.77, 3.86, 22.93], [0.92, 7.76, 24.57], [2.77, 5.7, 24.93], [2.76, 7.48, 25.0], [2.76, 7.49, 26.73], [0.92, 7.92, 7.0], [0.92, 8.09, 8.66], [0.92, 9.82, 8.88], [2.76, 7.79, 9.2], [0.92, 11.71, 11.04], [2.76, 9.68, 11.34], [2.76, 11.41, 11.57], [2.77, 11.57, 13.23], [0.92, 9.62, 13.83], [0.92, 9.45, 15.49], [0.92, 11.62, 15.71], [2.77, 9.75, 16.02], [0.92, 9.75, 17.84], [2.77, 7.89, 18.15], [2.77, 10.05, 18.37], [2.77, 9.89, 20.04], [0.92, 7.94, 20.63], [0.92, 8.12, 22.28], [0.92, 9.86, 22.51], [2.77, 7.79, 22.82], [0.93, 11.73, 24.56], [2.77, 9.62, 24.98], [2.77, 11.37, 24.96], [2.77, 11.7, 26.67], [0.92, 11.82, 7.0], [0.92, 11.99, 8.66], [0.92, 13.72, 8.88], [2.76, 11.69, 9.2], [0.92, 15.61, 11.04], [2.76, 13.58, 11.34], [2.76, 15.31, 11.57], [2.77, 15.47, 13.23], [0.92, 13.52, 13.83], [0.92, 13.36, 15.49], [0.92, 15.52, 15.71], [2.77, 13.65, 16.02], [0.92, 13.66, 17.84], [2.77, 11.79, 18.15], [2.77, 13.95, 18.37], [2.77, 13.79, 20.04], [0.92, 11.84, 20.63], [0.93, 12.04, 22.28], [0.93, 13.81, 22.54], [2.77, 11.76, 22.84], [0.93, 15.79, 24.99], [2.77, 13.69, 24.94], [2.78, 15.38, 25.17], [2.78, 15.26, 27.15], [0.92, 15.72, 7.0], [0.92, 15.89, 8.66], [0.92, 17.62, 8.88], [2.76, 15.59, 9.2], [0.92, 0.0, 11.04], [2.76, 17.49, 11.34], [2.76, 19.21, 11.57], [2.77, 19.37, 13.23], [0.92, 17.42, 13.83], [0.92, 17.26, 15.49], [0.92, 19.42, 15.71], [2.77, 17.56, 16.02], [0.92, 17.56, 17.84], [2.77, 15.69, 18.15], [2.77, 17.86, 18.37], [2.77, 17.69, 20.04], [0.92, 15.74, 20.63], [0.92, 15.89, 22.29], [0.93, 17.66, 22.54], [2.77, 15.71, 23.03], [0.93, 0.08, 24.73], [2.77, 17.66, 25.48], [2.78, 19.4, 25.15], [2.78, 0.4, 27.04], [0.94, 4.94, 41.0], [0.94, 7.29, 40.85], [2.78, 3.7, 40.11], [2.78, 6.17, 39.74], [0.94, 5.04, 38.83], [0.94, 7.57, 38.58], [2.78, 4.35, 37.74], [2.78, 6.92, 37.47], [0.94, 5.8, 36.66], [0.94, 8.23, 36.22], [2.78, 4.51, 35.45], [2.78, 6.81, 35.19], [0.94, 5.13, 34.28], [0.94, 7.43, 34.01], [2.78, 3.7, 33.23], [2.78, 6.12, 32.8], [0.94, 5.0, 31.97], [0.94, 7.57, 31.75], [2.78, 4.36, 30.82], [2.78, 6.88, 30.66], [0.94, 5.77, 29.66], [0.94, 8.25, 29.41], [2.78, 4.67, 28.51], [2.79, 7.02, 28.41], [0.94, 9.81, 41.0], [0.94, 12.17, 40.85], [2.78, 8.57, 40.11], [2.78, 11.05, 39.74], [0.94, 9.91, 38.83], [0.94, 12.44, 38.58], [2.78, 9.22, 37.74], [2.78, 11.79, 37.47], [0.94, 10.67, 36.66], [0.94, 13.11, 36.22], [2.78, 9.39, 35.45], [2.78, 11.68, 35.19], [0.94, 10.01, 34.28], [0.94, 12.3, 34.01], [2.78, 8.57, 33.27], [2.78, 11.02, 32.82], [0.94, 9.88, 32.03], [0.94, 12.49, 31.74], [2.78, 9.23, 30.95], [2.78, 11.81, 30.68], [0.94, 10.67, 29.79], [0.94, 13.11, 29.35], [2.78, 9.53, 28.78], [2.79, 11.82, 28.42], [0.94, 14.69, 41.0], [0.94, 17.05, 40.85], [2.78, 13.45, 40.11], [2.78, 15.93, 39.74], [0.94, 14.79, 38.83], [0.94, 17.32, 38.58], [2.78, 14.1, 37.74], [2.78, 16.67, 37.47], [0.94, 15.55, 36.66], [0.94, 17.98, 36.22], [2.78, 14.26, 35.45], [2.78, 16.56, 35.19], [0.94, 14.88, 34.28], [0.94, 17.18, 34.01], [2.78, 13.47, 33.24], [2.78, 15.91, 32.79], [0.94, 14.78, 31.99], [0.94, 17.35, 31.72], [2.78, 14.15, 30.84], [2.78, 16.66, 30.6], [0.94, 15.53, 29.74], [0.94, 17.97, 29.34], [2.78, 14.24, 28.54], [2.78, 16.74, 28.36], [0.94, 0.06, 41.0], [0.94, 2.41, 40.85], [2.78, 18.33, 40.11], [2.78, 1.3, 39.74], [0.94, 0.16, 38.83], [0.94, 2.69, 38.58], [2.78, 18.98, 37.74], [2.78, 2.04, 37.47], [0.94, 0.92, 36.66], [0.94, 3.35, 36.22], [2.78, 19.14, 35.45], [2.78, 1.93, 35.19], [0.94, 0.25, 34.28], [0.94, 2.55, 34.01], [2.78, 18.34, 33.23], [2.78, 1.27, 32.77], [0.94, 0.14, 31.98], [0.94, 2.7, 31.71], [2.78, 19.02, 30.84], [2.78, 2.03, 30.53], [0.93, 0.88, 29.7], [0.94, 3.33, 29.39], [2.78, 19.1, 28.54], [2.79, 2.09, 28.24]], "relaxed_positions_A": [[0.92, 0.11, 7.0], [0.92, 0.28, 8.66], [0.92, 2.02, 8.88], [2.76, 19.49, 9.2], [0.92, 3.9, 11.04], [2.76, 1.88, 11.34], [2.76, 3.61, 11.57], [2.77, 3.77, 13.23], [0.92, 1.82, 13.83], [0.92, 1.65, 15.49], [0.92, 3.82, 15.71], [2.77, 1.95, 16.02], [0.92, 1.95, 17.84], [2.77, 0.08, 18.15], [2.77, 2.25, 18.37], [2.77, 2.08, 20.04], [0.92, 0.13, 20.63], [0.96, 0.19, 22.3], [0.95, 1.98, 22.53], [2.81, 19.51, 23.0], [0.96, 3.91, 24.66], [2.8, 1.98, 25.05], [2.82, 3.8, 25.12], [2.95, 3.78, 27.05], [0.92, 4.01, 7.0], [0.92, 4.18, 8.66], [0.92, 5.92, 8.88], [2.76, 3.89, 9.2], [0.92, 7.8, 11.04], [2.76, 5.78, 11.34], [2.76, 7.51, 11.57], [2.77, 7.67, 13.23], [0.92, 5.72, 13.83], [0.92, 5.55, 15.49], [0.92, 7.72, 15.71], [2.77, 5.85, 16.02], [0.92, 5.85, 17.84], [2.77, 3.98, 18.15], [2.77, 6.15, 18.37], [2.77, 5.99, 20.04], [0.92, 4.04, 20.63], [0.95, 4.14, 22.3], [0.92, 5.89, 22.52], [2.79, 3.9, 22.92], [0.85, 7.77, 24.57], [2.77, 5.77, 25.05], [2.68, 7.59, 25.07], [2.53, 7.63, 26.81], [0.92, 7.92, 7.0], [0.92, 8.09, 8.66], [0.92, 9.82, 8.88], [2.76, 7.79, 9.2], [0.92, 11.71, 11.04], [2.76, 9.68, 11.34], [2.76, 11.41, 11.57], [2.77, 11.57, 13.23], [0.92, 9.62, 13.83], [0.92, 9.45, 15.49], [0.92, 11.62, 15.71], [2.77, 9.75, 16.02], [0.92, 9.75, 17.84], [2.77, 7.89, 18.15], [2.77, 10.05, 18.37], [2.77, 9.89, 20.04], [0.92, 7.94, 20.63], [0.88, 8.11, 22.29], [0.87, 9.88, 22.5], [2.72, 7.84, 22.85], [0.85, 11.77, 24.59], [2.7, 9.71, 24.99], [2.68, 11.47, 25.02], [2.62, 11.73, 26.74], [0.92, 11.82, 7.0], [0.92, 11.99, 8.66], [0.92, 13.72, 8.88], [2.76, 11.69, 9.2], [0.92, 15.61, 11.04], [2.76, 13.58, 11.34], [2.76, 15.31, 11.57], [2.77, 15.47, 13.23], [0.92, 13.52, 13.83], [0.92, 13.36, 15.49], [0.92, 15.52, 15.71], [2.77, 13.65, 16.02], [0.92, 13.66, 17.84], [2.77, 11.79, 18.15], [2.77, 13.95, 18.37], [2.77, 13.79, 20.04], [0.92, 11.84, 20.63], [0.88, 12.0, 22.28], [0.91, 13.84, 22.52], [2.72, 11.85, 22.88], [0.98, 15.87, 25.04], [2.77, 13.77, 25.03], [2.83, 15.49, 25.14], [2.98, 15.34, 27.19], [0.92, 15.72, 7.0], [0.92, 15.89, 8.66], [0.92, 17.62, 8.88], [2.76, 15.59, 9.2], [0.92, 0.0, 11.04], [2.76, 17.49, 11.34], [2.76, 19.21, 11.57], [2.77, 19.37, 13.23], [0.92, 17.42, 13.83], [0.92, 17.26, 15.49], [0.92, 19.42, 15.71], [2.77, 17.56, 16.02], [0.92, 17.56, 17.84], [2.77, 15.69, 18.15], [2.77, 17.86, 18.37], [2.77, 17.69, 20.04], [0.92, 15.74, 20.63], [0.94, 15.83, 22.3], [0.95, 17.65, 22.52], [2.79, 15.76, 23.07], [0.98, 0.09, 24.73], [2.82, 17.76, 25.54], [2.83, 19.52, 25.19], [2.96, 0.52, 27.06], [1.29, 5.13, 41.02], [1.29, 7.48, 40.87], [3.14, 3.89, 40.13], [3.13, 6.36, 39.76], [1.29, 5.23, 38.85], [1.29, 7.76, 38.6], [3.14, 4.54, 37.76], [3.14, 7.11, 37.49], [1.29, 5.99, 36.68], [1.29, 8.42, 36.24], [3.14, 4.7, 35.47], [3.14, 7.0, 35.21], [1.29, 5.32, 34.3], [1.29, 7.62, 34.03], [3.13, 3.91, 33.24], [3.14, 6.34, 32.8], [1.29, 5.19, 31.98], [1.3, 7.74, 31.76], [3.14, 4.54, 30.82], [3.14, 7.08, 30.6], [1.27, 5.9, 29.62], [1.34, 8.4, 29.44], [3.11, 4.79, 28.5], [3.23, 7.11, 28.36], [1.29, 10.01, 41.02], [1.29, 12.36, 40.87], [3.14, 8.76, 40.13], [3.13, 11.24, 39.76], [1.29, 10.11, 38.85], [1.29, 12.64, 38.6], [3.14, 9.41, 37.76], [3.14, 11.99, 37.49], [1.29, 10.86, 36.68], [1.29, 13.3, 36.24], [3.14, 9.58, 35.47], [3.14, 11.88, 35.21], [1.29, 10.2, 34.3], [1.29, 12.5, 34.03], [3.14, 8.78, 33.28], [3.16, 11.24, 32.82], [1.32, 10.06, 32.03], [1.31, 12.67, 31.75], [3.18, 9.41, 30.95], [3.15, 12.01, 30.63], [1.33, 10.81, 29.77], [1.3, 13.29, 29.39], [3.22, 9.63, 28.75], [3.24, 11.91, 28.38], [1.29, 14.88, 41.02], [1.29, 17.24, 40.87], [3.14, 13.64, 40.13], [3.13, 16.12, 39.76], [1.29, 14.98, 38.85], [1.29, 17.51, 38.6], [3.14, 14.29, 37.76], [3.14, 16.86, 37.49], [1.29, 15.74, 36.68], [1.29, 18.18, 36.24], [3.14, 14.46, 35.47], [3.14, 16.75, 35.21], [1.29, 15.08, 34.3], [1.29, 17.37, 34.03], [3.14, 13.68, 33.24], [3.14, 16.12, 32.79], [1.3, 14.96, 32.0], [1.28, 17.52, 31.74], [3.14, 14.36, 30.82], [3.12, 16.87, 30.55], [1.27, 15.71, 29.71], [1.25, 18.15, 29.39], [3.15, 14.3, 28.5], [3.11, 16.86, 28.27], [1.29, 0.25, 41.02], [1.29, 2.61, 40.87], [3.14, 18.52, 40.13], [3.13, 1.49, 39.76], [1.29, 0.35, 38.85], [1.29, 2.88, 38.6], [3.14, 19.17, 37.76], [3.14, 2.23, 37.49], [1.29, 1.11, 36.68], [1.29, 3.55, 36.24], [3.14, 19.33, 35.47], [3.14, 2.12, 35.21], [1.29, 0.45, 34.3], [1.29, 2.74, 34.03], [3.13, 18.55, 33.24], [3.13, 1.48, 32.78], [1.28, 0.31, 32.0], [1.28, 2.89, 31.74], [3.12, 19.21, 30.84], [3.1, 2.22, 30.52], [1.25, 1.05, 29.71], [1.22, 3.48, 29.39], [3.1, 19.2, 28.55], [3.17, 2.19, 28.23]], "largest_force_eV_per_A": 0.07}, "notes_on_the_results": {"warnings": ["The Fermi level has reached r²SCAN's own conduction band, whose carriers hold it back, so the barriers are less sure. The edges are read just behind the relaxed atoms.", "Co₂Si relaxed to a volume 6% under that of the measured structure from which it started."]}, "run_times": ["structure search with the learned potential PET-MAD and D3 (216 atoms): 652 s on 16 vCPUs (AMD EPYC).", "r²SCAN+rVV10 potentials and edges of a bulk crystal in our DFT code (16 atoms): 6 s on 16 vCPUs (AMD EPYC).", "HSE06 band edges of a bulk crystal in our DFT code (16 atoms): 13 s on 16 vCPUs (Intel Xeon).", "r²SCAN+rVV10 relaxation of a slab in our DFT code, 4 runs (96 to 216 atoms): 195 to 3,731 s each on 16 vCPUs (AMD EPYC).", "r²SCAN+rVV10 single point of a slab in our DFT code (216 atoms): 885 s on 60 vCPUs (AMD EPYC).", "r²SCAN+rVV10 single point of a slab in our DFT code, 2 runs (96 to 120 atoms): 144 to 297 s each on 16 vCPUs (AMD EPYC)."]}